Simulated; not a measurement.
{"formula": "La2YAu2Zn2Si4", "space_group": "Immm", "property": "plasma frequency and Fermi velocity", "method": {"name": "r²SCAN", "program": "The DFT code and BoltzTraP2 26.3.1", "known_error": "In our tests on 28 metals, its plasma frequencies missed the measured ones by 13% in the median and were mostly too high, most of all in the magnets Fe and FeSn, at 1.7 and 2.6 times the measured."}, "notes": ["BoltzTraP2 interpolated the bands from 1149 irreducible k-points. The sums over the Fermi surface are at 300 K, without spin–orbit coupling. The plasma frequency is Drude's, unscreened. All electrons are taken to have one mean free path λ, which isn't calculated. Correlations that make electrons heavier are left out."], "values": {"plasma_frequency_eV": 3.58, "rms_fermi_velocity_1e5_m_per_s": 5.26, "resistivity_times_mean_free_path_1e-16_ohm_m2": 21.0, "lowest_plasma_frequency_eV": 3.05, "highest_plasma_frequency_eV": 3.86, "resistivity_times_mean_free_path_along_best_axis_1e-16_ohm_m2": 18.3, "resistivity_times_mean_free_path_along_worst_axis_1e-16_ohm_m2": 27.7}, "structure": {"cell": {"a": 4.236, "b": 4.299, "c": 24.69}, "sites": [["La", "4i", 0, 0, 0.1452], ["Y", "2b", 0, 0.5, 0.5], ["Au", "4j", 0.5, 0, 0.2506], ["Zn", "4i", 0, 0, 0.4067], ["Si", "4i", 0, 0, 0.3089], ["Si", "4j", 0.5, 0, 0.4529]], "relaxed_in": "r²SCAN", "starting_structure": "a calculated one from the Open Quantum Materials Database"}, "ground_state": {"method": "r²SCAN", "program": "dft", "energy_above_hull_meV_per_atom": 79, "magnetic_order": "none"}, "notes_on_the_results": {"notes": ["The plasma frequency is 3.86 eV along b, 3.77 along a and 3.05 along c, with a root mean square of 3.58. On their own k-mesh, these sums have 0.36 states per eV and atom at the Fermi level.", "The resistivity times λ is 18.3 × 10⁻¹⁶ Ω m² along a, 19.3 along b and 27.7 along c, with a harmonic mean of 21.0."]}, "run_times": {"this_property": ["r²SCAN single point with band energies, 7 runs (11 atoms, 200 k-points): from 10 s (bands at 75 k-points) to 46 s (bands at 1,149 k-points) on 16 vCPUs, summing to 2.2 min.", "BoltzTraP2, band interpolation and Boltzmann transport, 4 runs (11 atoms, 5 bands): from 3 s (75 irreducible k-points) to 12 s (1,149 irreducible k-points) on 4 vCPUs (AMD EPYC), summing to 24 s.", "Together these used 37 vCPU-minutes."]}}